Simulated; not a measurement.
{"formula": "BaSr2Hf2O7", "space_group": "I4/mmm", "property": "lattice thermal conductivity", "of": {"temperature_K": 300}, "method": {"name": "harmonic phonons by finite displacements in r²SCAN", "program": "Our DFT code for the forces and phonopy 4.13 for the interpolation, with our own scripts for the force constants and sums", "known_error": "In our tests of r²SCAN, 11 of 136 crystals with a measured structure had an imaginary mode, and in 7 crystals whose lowest mode was at 20i to 73i cm⁻¹, VASP's lay within 9 cm⁻¹ of it."}, "notes": ["Wavevectors q are in the reciprocal axes of the conventional cell.", "The values leave out spin–orbit coupling.", "The remaining notes are on the crystal's structure and ground state.", "The gap in r²SCAN is typically 20 to 30% too narrow, by our tests."], "values": {"conductivity_W_per_m_K": null}, "structure": {"cell": {"a": 4.137, "c": 21.031}, "sites": [["Ba", "2a", 0, 0, 0], ["Sr", "4e", 0, 0, 0.1869], ["Hf", "4e", 0, 0, 0.3986], ["O", "2b", 0, 0, 0.5], ["O", "4e", 0, 0, 0.301], ["O", "8g", 0, 0.5, 0.1008]], "relaxed_in": "r²SCAN", "starting_structure": "a calculated one, made by putting other elements into a structure from the Materials Project or the Crystallography Open Database and relaxing it with the learned potential PET-OMat"}, "ground_state": {"method": "r²SCAN", "program": "our DFT code", "energy_above_hull_meV_per_atom": 12, "magnetic_order": "none"}, "notes_on_the_results": {"notes": ["No conductivity was calculated, since the Boltzmann equation needs every phonon to be real.", "There are imaginary modes at 1 of the 4 wavevectors that were calculated. The lowest calculated mode is 99i cm⁻¹ at q = (1/2, 1/2, 0). It has 78% of its kinetic energy on O and 21% on Sr. O moves furthest. So the crystal would distort at 0 K, unless zero-point motion prevents it. Heat can make such a structure stable, which harmonic phonons can't show."]}, "run_times": {"this_property": ["Our DFT code, r²SCAN single point, 13 runs (12 atoms, 72 k-points): 14 to 24 s each on 4 vCPUs (AMD EPYC), summing to 4.7 min.", "Our DFT code, r²SCAN single point, 25 runs (24 atoms, 36 k-points): 11 to 18 s each on 16 vCPUs (AMD EPYC), summing to 5.8 min.", "Our DFT code, r²SCAN DFPT permittivity and Born charges with their ground state (12 atoms, 64 k-points, further k-points of its own for the field's response): 18 s on 16 vCPUs (AMD EPYC).", "phonopy, phonon spectrum and thermal properties from given force constants (12 atoms): 7 s on 4 vCPUs (Intel Xeon).", "phonopy, phonon density of states from given force constants (12 atoms): 3 s on 4 vCPUs (Intel Xeon).", "Together these used 2.0 vCPU-hours."]}}